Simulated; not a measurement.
{"formula": "Pb3O4", "space_group": "P4_2/mbc", "property": "the gap in a hybrid that is tuned to an exact condition in this crystal", "method": {"name": "an optimally tuned hybrid, starting from the crystal as relaxed in r²SCAN", "program": "Our DFT code; Quantum ESPRESSO 7.5 and the patched development version 8.0dev_s227 for the tuning; Wannier90 4.0.3", "run_in": "an optimally tuned hybrid with spin–orbit coupling", "in_general": "It is a PBE-based variant of Wing et al.'s hybrid (arXiv:2012.03278). Exact exchange has a share 1/ε∞ at long range. At short range it is tuned until removing an electron from a valence Wannier function costs its level's depth. Elements beyond Ni bring spin–orbit coupling. On 16 simple solids' measured cells, ours missed measured gaps by 0.13 eV on average, 0.4 at worst, allowing for omitted zero-point motion. Quantum ESPRESSO gives the energies, Wannier90 the function, pydefect the images' term and our DFT code the bands. Our own scripts find the share and the function's level and spread, and take spin–orbit coupling and off-mesh edges from a simpler hybrid.", "caveats": ["With r²SCAN's permittivity in place of a hybrid's, this version's gaps lay 0.1 eV under the published method's on average in 16 solids, and 0.3 eV under at most."]}, "notes": ["The crystal as relaxed in r²SCAN was calculated, with no atom moved, in a hybrid based on PBE whose share of exact exchange changes smoothly with the distance between electrons, from one value to another, and is half-way at 1.3 Å. That distance, set by a range parameter of 0.2 per bohr, is held fixed. Quantum ESPRESSO and Wannier90 tuned the share, and our DFT code gave the bands.", "The share at short range was tuned on a Wannier function of the topmost isolated valence bands (11 per formula unit), the one whose mean level was highest in a first trial. Its centre is at O, and its spread is 4.24 Å².", "None of the solids behind this hybrid's stated error has an element beyond Ba, so its error here may be larger."], "values": {"band_gap_by_the_optimally_tuned_hybrid_in_eV": 2.34, "excess_of_the_least_direct_gap_over_the_band_gap_by_the_optimally_tuned_hybrid_in_eV": 0.05, "tuned_share_of_exact_exchange_at_short_range_in_%": 19.6, "spread_of_the_Wannier_function_that_it's_tuned_on_in_Å²": 4.24}, "structure": {"cell": {"a": 8.902, "c": 6.631}, "sites": [["Pb", "4d", 0, 0.5, 0.25], ["Pb", "8h", 0.1453, 0.1641, 0], ["O", "8g", 0.3289, 0.8289, 0.25], ["O", "8h", 0.0945, 0.6342, 0]], "relaxed_in": "r²SCAN", "starting_structure": "a measured one from the Crystallography Open Database"}, "notes_on_the_results": {"notes": ["At long range the share is 19.0%, the inverse of the electronic permittivity, which by perturbation theory in r²SCAN is 5.26, the mean of the principal values 5.21, 5.21 and 5.35.", "In exact theory, taking an electron out of the highest filled level costs just that level's depth. A solid's bands are too spread out to show whether a hybrid obeys this, so it is asked of the function. In a cell of 56 atoms, with 0.39 eV added for the hole's periodic images, taking the electron out cost 0.01 eV less than the depth at a share of 20%, and 0.23 eV less than the depth at a share of 28%. A straight line through those gives the tuned share, 19.6%. An error of a tenth in the images' term would move that by 1.4 points.", "Band gap in the tuned hybrid, with spin–orbit coupling: 2.34 eV, indirect, from M to Γ. The least direct gap is 2.39 eV, at Γ. Without the coupling the band gap is 2.40 eV. The change that the coupling makes was found on a coarser k-mesh."]}, "run_times": {"this_calculation": ["Our DFT code, r²SCAN DFPT permittivity and Born charges with their ground state (28 atoms, 36 k-points, further k-points of its own for the field's response): 29 s on 16 vCPUs (AMD EPYC).", "pydefect, image-charge correction: 2 s on 4 vCPUs (AMD EPYC).", "Our DFT code, PBE-based global hybrid single point (28 atoms, 16 k-points): 1.7 min on 16 vCPUs (Intel Xeon).", "Our DFT code, range-separated hybrid single point, 2 runs (28 atoms): 60 s (16 k-points) and 63 s (8 k-points) on 16 vCPUs (AMD EPYC).", "Our DFT code, r²SCAN+SOC single point with band energies (28 atoms, 3×3×3 k-mesh, with a search for the band edges over many further k-points): 19 s on 16 vCPUs (AMD EPYC).", "Our DFT code, PBE-based global hybrid single point with band energies (28 atoms, 8 k-points, bands at 2 k-points): 88 s on 16 vCPUs (Intel Xeon).", "Our DFT code, PBE-based global hybrid+SOC single point (28 atoms, 8 k-points): 6.0 min on 32 vCPUs (Intel Xeon)."]}}